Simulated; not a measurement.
{"formula": "Mo2Rh3Pt3", "space_group": "Pm", "property": "orbital make-up of the electronic states", "method": {"name": "r²SCAN, with Löwdin's projections of the states", "program": "our DFT code", "known_error": "In our tests on 61 crystals, our DFT code and VASP agreed within 0.05 eV on a centre and 1 point on a share nine times in ten, but another choice of orbitals often changes a share by 10 to 60% of itself, and typically moves a centre by 0.1 eV, or by 0.3 for an early metal's d and 0.7 for a metal's p."}, "notes": ["Our DFT code projects the states on free atoms' orbitals, made orthogonal by Löwdin's method, and our own script averages over energy, so counts and shares are approximate.", "A shell's centre is the mean energy of the middle 80% of its filled states, over all its element's atoms, and its marks are the means around their 10% and 90% points. Its count includes its share of the bonds, so a formally empty shell has one too.", "Energies are from the Fermi level, and states are counted down to −12 eV, or −17 for Mo 4d. A shell may have gaps between its marks, so its centre is a mean and needn't be a level. Weight in a distant band can pull a mark far out, and the centre too.", "Densities of states are of both spins, and are converged to about 5%, except beside narrow peaks and in dips. Those at the Fermi level are averaged over about 0.1 eV, so beside a steep edge they take in its tail.", "The rest of the states lies in shells that aren't named, such as most elements' outer s, or in no orbital, as between the atoms. Most metals' empty p shells aren't projected on, so their neighbours' counts and shares take in part of that weight.", "These states are calculated without spin–orbit coupling, which would split Pt 5d."], "values": {"filled_shells": {"Mo 4d": {"electrons_per_atom": 5.1, "centre_eV": -3.47, "lower_mark_eV": -6.4, "upper_mark_eV": -0.8}, "Rh 4d": {"electrons_per_atom": 8.2, "centre_eV": -3.2, "lower_mark_eV": -5.9, "upper_mark_eV": -0.9}, "Pt 5d": {"electrons_per_atom": 8.8, "centre_eV": -4.29, "lower_mark_eV": -6.4, "upper_mark_eV": -1.5}}, "states_at_the_fermi_level_per_eV_per_atom": 1.19, "mean_states_per_eV_per_atom_in_ranges_from_the_fermi_level": {"−1.5 to 0 eV": 0.75, "−0.3 to 0 eV": 0.93, "0 to 0.3 eV": 1.07, "0 to 1.5 eV": 1.12}, "shares_at_the_fermi_level_percent": {"Rh 4d": 40, "Mo 4d": 31, "Pt 5d": 23, "the rest": 5}, "states_at_the_fermi_level_per_eV_per_atom_of_its_element": {"Mo 4d": 1.48, "Rh 4d": 1.27, "Pt 5d": 0.74}}, "structure": {"cell": {"a": 5.483, "b": 4.445, "c": 5.513, "beta": 119.52}, "sites": [["Mo", "1a", 0, 0, 0], ["Mo", "1b", 0.3322, 0.5, 0.6815], ["Rh", "1a", 0.0041, 0, 0.5106], ["Rh", "1a", 0.4989, 0, 0.9999], ["Rh", "1b", 0.8402, 0.5, 0.6823], ["Pt", "1a", 0.5014, 0, 0.5124], ["Pt", "1b", 0.3301, 0.5, 0.1745], ["Pt", "1b", 0.8372, 0.5, 0.1785]], "relaxed_in": "r²SCAN", "starting_structure": "a calculated one from the Open Quantum Materials Database"}, "ground_state": {"method": "r²SCAN", "program": "our DFT code", "energy_above_hull_meV_per_atom": 43, "magnetic_order": "none"}, "notes_on_the_results": {"notes": ["Within 1.5 eV of the Fermi level the density of states, per eV and atom and averaged over about 0.1 eV, is highest (1.46) at +0.95 eV. Within 1.5 eV of the Fermi level it is lowest (0.56) at −0.85 eV."]}, "run_times": {"this_property": ["Our DFT code, r²SCAN single point with density of states (8 atoms, 8×8×8 k-mesh, 2,940-point k-mesh for the density of states): 72 s on 16 vCPUs (AMD EPYC)."]}}